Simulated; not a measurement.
{"formula": "BeSiN2", "space_group": "Pna2_1", "property": "Seebeck coefficient against doping and temperature", "of": {"carriers": "holes"}, "method": {"name": "Boltzmann equation at a constant relaxation time, on r²SCAN's bands with spin–orbit coupling", "program": "The DFT code and BoltzTraP2 26.3.1", "known_error": "In our only tests with gaps over 1 eV in r²SCAN, on three oxides and TiCoSb, whose gaps reach 2.2 eV, it fell short of all 14 measured coefficients, typically by a third."}, "notes": ["BoltzTraP2 interpolated the bands from 275 k-points that symmetry leaves distinct, and misses further points near the edges by about 1 meV.", "Each mass is that of one parabolic band with as many holes and the same conductivity or Seebeck coefficient.", "The values without an axis are for grains of all orientations side by side.", "While one sign of carrier conducts, the coefficient depends on how the relaxation time changes with energy, and not on its length. The second set of values has scattering in proportion to the density of states, which in doped crystals missed measurements by more, nearly always falling short, and sometimes had the wrong sign.", "Doping only moves the Fermi level in the static crystal's bands, which is crude at 10²¹ per cm³. Phonon drag and polarons are left out, and whether the crystal can be so doped or so heated isn't calculated.", "The remaining notes are on the crystal's structure and ground state.", "The gap in r²SCAN is typically 20 to 30% too narrow, by our tests."], "caution": "Some of these results are doubtful; see the notes after them.", "structure": {"cell": {"a": 4.971, "b": 5.741, "c": 4.673}, "sites": [["Be", "4a", 0.083, 0.1252, 0], ["Si", "4a", 0.0851, 0.625, -0.0003], ["N", "4a", 0.0847, 0.1281, 0.3795], ["N", "4a", 0.079, 0.6221, 0.374]], "relaxed_in": "r²SCAN", "starting_structure": "a measured one from the Crystallography Open Database"}, "values": {"net_doping_per_cm3": [1e+18, 1e+19, 1e+20, 1e+21], "seebeck_coefficient_microvolt_per_K": {"300 K": [633, 437, 254, 109], "600 K": [752, 554, 358, 177], "900 K": [806, 608, 410, 219]}, "seebeck_coefficient_with_scattering_by_density_of_states_microvolt_per_K": {"300 K": [521, 326, 155, 74], "600 K": [666, 469, 279, 127], "900 K": [737, 539, 344, 166]}, "seebeck_coefficient_by_axis_microvolt_per_K": {"a": {"300 K": [671, 474, 284, 116], "600 K": [768, 570, 372, 182], "900 K": [814, 616, 418, 224]}, "b": {"300 K": [656, 459, 268, 114], "600 K": [762, 564, 367, 182], "900 K": [811, 613, 415, 221]}, "c": {"300 K": [608, 412, 233, 101], "600 K": [737, 539, 345, 170], "900 K": [798, 600, 403, 215]}}, "conductivity_over_relaxation_time_1e18_per_ohm_m_s": {"300 K": [0.016, 0.16, 1.6, 15], "600 K": [0.015, 0.15, 1.5, 15], "900 K": [0.014, 0.14, 1.4, 14]}, "conductivity_over_relaxation_time_by_axis_1e18_per_ohm_m_s": {"a": {"300 K": [0.01, 0.1, 1.1, 12], "600 K": [0.012, 0.12, 1.2, 12], "900 K": [0.012, 0.12, 1.2, 12]}, "b": {"300 K": [0.012, 0.12, 1.2, 12], "600 K": [0.013, 0.13, 1.3, 13], "900 K": [0.012, 0.12, 1.2, 12]}, "c": {"300 K": [0.027, 0.27, 2.4, 19], "600 K": [0.021, 0.21, 2.0, 19], "900 K": [0.019, 0.19, 1.9, 18]}}, "fermi_level_below_the_valence_band_top_eV": {"300 K": [-0.12, -0.06, 0.01, 0.11], "600 K": [-0.31, -0.19, -0.06, 0.08], "900 K": [-0.52, -0.34, -0.16, 0.04]}, "conductivity_mass_in_electron_masses": {"300 K": [1.7, 1.7, 1.8, 1.9], "600 K": [1.9, 1.9, 1.9, 1.9], "900 K": [2.0, 2.0, 2.0, 2.0]}, "seebeck_mass_in_electron_masses": {"300 K": [3.0, 3.0, 3.3, 4.0], "600 K": [3.7, 3.7, 3.8, 3.9], "900 K": [3.8, 3.8, 3.8, 3.8]}, "highest_power_factor_over_relaxation_time_1e10_W_per_m_K2_s": {"300 K": 17, "600 K": 45, "900 K": 68}, "doping_at_that_power_factor_per_cm3": {"300 K": 9e+20, "600 K": 1e+21, "900 K": 1e+21}, "seebeck_coefficient_at_that_power_factor_microvolt_per_K": {"300 K": 113, "600 K": 177, "900 K": 219}, "gap_of_these_bands_eV": 5.8}, "ground_state": {"method": "r²SCAN", "program": "dft", "energy_above_hull_meV_per_atom": 0, "magnetic_order": "none"}, "notes_on_the_results": {"notes": ["The bands have a gap of 5.80 eV, against a gap of 5.80 eV without spin–orbit coupling.", "Within 0.3 eV of their top, the valence bands have maxima at Γ (one valley), at Γ (one valley, 0.02 eV lower), at Γ (one valley, 0.06 eV lower) and at the zone-boundary point k = (0.5, 0, 0) (one valley, with one spin, 0.28 eV lower). Here k is in the reciprocal axes of the conventional cell. Valleys with a barrier of under 15 meV between them count as one. Where the coupling parts the spins, a valley that is named for a point may lie beside it.", "The highest power factor is sought among the dopings of 10¹⁷ to 10²¹ per cm³ that give the coefficient the carriers' own sign, and leave the Fermi level within 0.5 eV of the gap. At 600 and 900 K it is still rising at one of those limits."]}, "run_times": {"this_property": ["r²SCAN+SOC single point with band energies, 4 runs (16 atoms, 72 k-points): from 9 s (bands at 4 k-points) to 57 s (bands at 140 k-points) on 16 vCPUs, summing to 2.1 min.", "BoltzTraP2, band interpolation and Boltzmann transport (16 atoms, 20 bands, 275 irreducible k-points): 33 s on 4 vCPUs (AMD EPYC).", "BoltzTraP2, band interpolation and search for valleys (16 atoms, 20 bands, 275 irreducible k-points): 26 s on 4 vCPUs (AMD EPYC).", "Together these used 37 vCPU-minutes."]}}